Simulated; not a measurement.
{"formula": "BaPdSnBi", "space_group": "Cmcm", "property": "Mössbauer parameters", "of": {"nucleus": "119Sn"}, "method": {"name": "r²SCAN+rVV10", "program": "dft", "known_error": "In our tests its isomer shifts missed 27 measured ones by 0.12 mm/s on average, and its splittings were typically a quarter off, and too large for tin(II)."}, "notes": ["The parameters are for atoms at rest. Velocities are for the γ ray of 23.87 keV. The splitting has the sign of eQVzz, for the excited level's tabulated quadrupole moment Q of −132 mb (Stone, IAEA, INDC(NDS)-0833, 2021).", "The isomer shift is against CaSnO₃ or SnO₂, from the density at the nucleus by a straight line that is fitted to the measured shifts of 27 sites. How well it ranks similar crystals hasn't been tested.", "Spin–orbit coupling is left out, which can move the gradients at and beside Sn and Bi. In our tests it moved some heavy elements' by next to nothing, and Bi's in Bi₂Se₃ by over half."], "values": {"sites": {"Sn": {"isomer_shift_mm_per_s": 1.94, "quadrupole_splitting_mm_per_s": 0.97, "Vzz_1e21_V_per_m2": -11.5, "asymmetry": 0.33, "Vzz_axis": "along b"}}}, "structure": {"cell": {"a": 4.879, "b": 19.479, "c": 4.88}, "sites": [["Ba", "4c", 0, 0.1069, 0.25], ["Pd", "4c", 0, 0.3099, 0.25], ["Sn", "4c", 0, 0.7489, 0.25], ["Bi", "4c", 0, 0.4503, 0.25]], "relaxed_in": "r²SCAN+rVV10", "starting_structure": "a calculated one from the Open Quantum Materials Database"}, "ground_state": {"method": "r²SCAN+rVV10", "program": "dft", "energy_above_hull_meV_per_atom": 21, "magnetic_order": "none"}, "notes_on_the_results": {"notes": ["By Löwdin's projections, Sn's valence shell holds 1.42 s and 2.70 p electrons, of which the p orbital along the axis of Vzz holds 1.03 electrons, and the two across it 0.83 each on average. These counts move charge from anions to cations, so they compare only between sites with like neighbours, and to about 0.03 electron. In our tests an imbalance of under 0.2 electron followed the gradient poorly. In a few test crystals an s electron was worth about +3.6 mm/s of shift, and a p electron −0.4."]}, "run_times": {"this_property": ["r²SCAN+rVV10 single point with electric field gradients, 2 runs (8 atoms): 16 s (800 k-points) and 28 s (1,944 k-points) on 16 vCPUs (AMD EPYC).", "r²SCAN+rVV10 single point (8 atoms, 384 k-points): 12 s on 16 vCPUs (AMD EPYC).", "Together these used 15 vCPU-minutes."]}}